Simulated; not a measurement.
{"formula": "Ti5Rh4Pd", "space_group": "Pmmm", "property": "orbital make-up of the electronic states", "method": {"name": "r²SCAN, with Löwdin's projections of the states", "program": "our DFT code", "known_error": "In our tests on 61 crystals, our DFT code and VASP agreed within 0.05 eV on a centre and 1 point on a share nine times in ten, but another choice of orbitals often changes a share by 10 to 60% of itself, and typically moves a centre by 0.1 eV, or by 0.3 for an early metal's d and 0.7 for a metal's p."}, "notes": ["Our DFT code projects the states on free atoms' orbitals, made orthogonal by Löwdin's method, and our own script averages over energy, so counts and shares are approximate.", "A shell's centre is the mean energy of the middle 80% of its filled states, over all its element's atoms, and its marks are the means around their 10% and 90% points. Its count includes its share of the bonds, so a formally empty shell has one too.", "Energies are from the Fermi level, and states are counted down to −12 eV, or −17 for Ti 3d. A shell may have gaps between its marks, so its centre is a mean and needn't be a level. Weight in a distant band can pull a mark far out, and the centre too.", "Densities of states are of both spins, and are converged to about 5%, except beside narrow peaks and in dips. Those at the Fermi level are averaged over about 0.1 eV, so beside a steep edge they take in its tail.", "The rest of the states lies in shells that aren't named, such as most elements' outer s, or in no orbital, as between the atoms. Most metals' empty p shells aren't projected on, so their neighbours' counts and shares take in part of that weight.", "The remaining notes are on the crystal's structure and ground state.", "r²SCAN can give a metal moments that are too large, or that the real one lacks, and can choose the wrong order."], "structure": {"cell": {"a": 2.929, "b": 5.903, "c": 17.254}, "sites": [["Ti", "2m", 0, 0.2332, 0], ["Ti", "4u", 0, 0.2396, 0.3925], ["Ti", "4u", 0, 0.2628, 0.1963], ["Rh", "2s", 0.5, 0, 0.1087], ["Rh", "2s", 0.5, 0, 0.2864], ["Rh", "2t", 0.5, 0.5, 0.0898], ["Rh", "2t", 0.5, 0.5, 0.299], ["Pd", "1d", 0.5, 0, 0.5], ["Pd", "1h", 0.5, 0.5, 0.5]], "relaxed_in": "r²SCAN", "starting_structure": "a calculated one from the Alexandria database"}, "values": {"filled_shells": {"Ti 3d": {"electrons_per_atom": 2.8, "centre_eV": -2.39, "lower_mark_eV": -4.8, "upper_mark_eV": -0.2}, "Rh 4d": {"electrons_per_atom": 8.3, "centre_eV": -3.43, "lower_mark_eV": -4.9, "upper_mark_eV": -1.8}, "Pd 4d": {"electrons_per_atom": 9.2, "centre_eV": -3.79, "lower_mark_eV": -4.9, "upper_mark_eV": -2.3}}, "states_at_the_fermi_level_per_eV_per_atom": 0.95, "mean_states_per_eV_per_atom_in_ranges_from_the_fermi_level": {"−1.5 to 0 eV": 0.62, "−0.3 to 0 eV": 0.87, "0 to 0.3 eV": 0.97, "0 to 1.5 eV": 1.37}, "shares_at_the_fermi_level_percent": {"Ti 3d": 67, "Rh 4d": 17, "Pd 4d": 4, "the rest": 11}, "states_at_the_fermi_level_per_eV_per_atom_of_its_element": {"Ti 3d": 1.28, "Rh 4d": 0.41, "Pd 4d": 0.37}}, "ground_state": {"method": "r²SCAN", "program": "our DFT code", "energy_above_hull_meV_per_atom": 22, "magnetic_order": "antiferromagnetic"}, "notes_on_the_results": {"notes": ["Within 1.5 eV of the Fermi level the density of states, per eV and atom and averaged over about 0.1 eV, is highest (1.69) at +1.25 eV. Within 1.5 eV of the Fermi level it is lowest (0.48) at −0.80 eV.", "The remaining notes are on the crystal's structure and ground state.", "The crystal's relaxation began in space group P4/mmm with 10 atoms in the primitive cell, and didn't keep that symmetry.", "Against the structure on which the magnetic orders were first compared, the lowest one's relaxation shifts atoms by up to 0.25 Å."]}, "run_times": {"this_property": ["Our DFT code, r²SCAN single point with density of states (40 atoms, 108 k-points, 528-point k-mesh for the density of states, spin-polarised): 9.4 min on 16 vCPUs (AMD EPYC)."]}}